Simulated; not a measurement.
{"formula": "ZrSnS3", "space_group": "Pnma", "property": "lattice thermal conductivity", "of": {"temperature_K": 600}, "method": {"name": "the phonons' Boltzmann equation with three-phonon, four-phonon and isotope scattering, and wave-like tunnelling between branches, on forces from r²SCAN+rVV10", "program": "The DFT code, phono3py 4.13 and FourPhonon 1.3, with our own scripts for the force constants", "known_error": "Our test against measurement left out runs that failed such a check."}, "notes": ["An element's sites are numbered in the order in which the structure lists them.", "Wavevectors q are in the reciprocal axes of the conventional cell.", "The values leave out spin–orbit coupling.", "The remaining notes are on the crystal's structure and ground state.", "The gap in r²SCAN+rVV10 is typically 20 to 30% too narrow, by our tests."], "caution": "Some of these results are doubtful; see the notes after them.", "structure": {"cell": {"a": 9.303, "b": 3.728, "c": 13.83}, "sites": [["Zr", "4c", 0.1622, 0.25, 0.0484], ["Sn", "4c", 0.0445, 0.25, 0.6715], ["S", "4c", 0.0113, 0.25, 0.8921], ["S", "4c", 0.1702, 0.25, 0.4928], ["S", "4c", 0.2719, 0.25, 0.2167]], "relaxed_in": "r²SCAN+rVV10", "starting_structure": "a measured one from the Crystallography Open Database"}, "values": {"conductivity_W_per_m_K": null}, "ground_state": {"method": "r²SCAN+rVV10", "program": "dft", "energy_above_hull_meV_per_atom": 0, "magnetic_order": "none"}, "notes_on_the_results": {"notes": ["The conductivity isn't settled, since much of the heat would pass by tunnelling between modes, which this method overestimates in a crystal of weakly bound layers, chains or molecules.", "The solution itself came to 0.94 W/(m K), as a mean over directions. That and the figures below may be far off, and count as no values. The force constants were fitted to the forces in 70 randomly displaced supercells, with Born charges found by perturbation theory with r²SCAN.", "By direction, the solution came to 0.55 W/(m K) along a, 1.79 along b and 0.46 along c. The lowest isn't settled, since much of it is tunnelling between modes, which this method overestimates across weakly bound layers or chains. The middle principal value, 0.55, may be too high, since 32% of it is tunnelling between modes, which this method overestimates across weakly bound chains or molecules.", "The heat capacity is 1.69 MJ/(m³ K). In displacements as large as classical thermal motion's, the cubic forces are 26% of the harmonic ones. The strongest bonds set that figure, which says little of a loosely held atom. Over all the modes, most of which carry little heat, the phonons' widths are on average 7.4% of their frequencies. Four-phonon collisions make 19% of the scattering of those that carry the heat.", "Half of the heat is carried by phonons below 42 cm⁻¹, and nine tenths below 137, in a spectrum that reaches 337. Half is carried by free paths of over 6.1 nm, in modes that hold 1.2% of the heat capacity. Half is carried by phonons that are faster than 1.8 km/s, and half by those that live longer than 3.3 ps. These medians follow whichever modes still carry the heat, so more scattering can raise them.", "By frequency, in steps of 25 cm⁻¹ from zero, the shares of the heat are 33, 19, 11, 12, 11, 4, 3, 1 and 2%, with 3% above 225. By branch, counted from the lowest at each wavevector, the first 6 carry 18, 17, 12, 1, 3 and 3%, and the other 54 together 46%.", "These are the 8 modes with the largest shares of the heat on this mesh of 225 wavevectors, each with its number of equivalent wavevectors, its frequency, speed and lifetime, and their joint share: branch 3 at q = (0, 1/15, 0), ×2, 30 cm⁻¹, 4.7 km/s, 20 ps, 6.5%; branch 2 at q = (0, 1/15, 0), ×2, 15 cm⁻¹, 2.5 km/s, 39 ps, 3.7%; branch 1 at q = (0, 0, 1/3), ×2, 15 cm⁻¹, 1.8 km/s, 47 ps, 3.6%; branch 1 at q = (0, 1/15, 0), ×2, 12 cm⁻¹, 1.9 km/s, 50 ps, 2.9%; branch 2 at q = (1/5, 0, 0), ×2, 18 cm⁻¹, 2.4 km/s, 23 ps, 2.6%; branch 2 at q = (1/5, 1/15, 0), ×4, 19 cm⁻¹, 1.8 km/s, 24 ps, 2.5%; branch 3 at q = (1/5, 0, 0), ×2, 22 cm⁻¹, 2.7 km/s, 17 ps, 2.5%; branch 2 at q = (0, 0, 1/3), ×2, 17 cm⁻¹, 1.9 km/s, 27 ps, 2.3%. The modes nearest Γ also stand for the longer waves that the mesh misses, so their shares, and those of the lowest frequencies, depend on the mesh. The four-phonon rates are sampled at random, so the lifetime and share of a mode that is scattered mostly that way can be far off.", "It would be 31% higher without four-phonon scattering, 1% higher with one isotope of each element, and 1% lower by relaxation times, which treat every collision as resisting the flow. Tunnelling between modes gives 22% of it, or 0.21 W/(m K), which is left out of the shares of the heat above. Our own correction for the longest sound waves, which phono3py's mesh samples poorly, gives 11% of the conductivity. In grains of 100 nm, whose walls scatter every phonon, it is 0.79 W/(m K), or 84% as much. Of the heat in those grains, tunnelling aside, half is carried below 62 cm⁻¹ and nine tenths below 153, and the lowest three branches carry 36%. Tunnelling isn't calculated again for the mean values without four-phonon scattering, with one isotope of each element and in grains, but is held at 0.21 W/(m K).", "By the fitted force constants, the lowest optical mode at Γ is 33 cm⁻¹, moving the atoms mostly along b, with 41% of its kinetic energy on Sn, 31% on Zr and 28% on S (10% on S2); and the lowest mode of the waves that double the cell, at q = (0, 0, 1/2), is 22 cm⁻¹, moving the atoms mostly along b, with 40% of its kinetic energy on Sn, 30% on Zr and 30% on S (10% on S2). Under 40 cm⁻¹ the fit can be off by tens of cm⁻¹, and can hide a weak instability.", "At 600 K its phonons are strongly damped. Heat then also shifts their frequencies, which is left out, and can change the value by a third or more.", "A separate calculation of its harmonic spectrum, by frozen waves, found no imaginary mode at its own wavevectors."]}, "run_times": {"this_property": ["Drawing of randomly displaced supercells: 2 s on 4 vCPUs (AMD EPYC).", "r²SCAN+rVV10 single point, 74 runs: from 11 s (60 atoms, 5 k-points) to 65 s (100 atoms, 12 k-points) on 16 vCPUs (AMD EPYC), summing to 31 min.", "r²SCAN DFPT permittivity and Born charges with their ground state (20 atoms, 60 k-points, further k-points of its own for the field's response): 95 s on 16 vCPUs (AMD EPYC).", "phono3py and FourPhonon, phonon Boltzmann transport with three-phonon scattering and randomly sampled four-phonon processes, after a fit of force constants to given forces (20 atoms, 225 three-phonon q-points): 3.3 min on 16 vCPUs (AMD EPYC).", "Together these used 9.5 vCPU-hours."]}}